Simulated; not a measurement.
{"formula": "Rb2KNa3Br6", "space_group": "C2/m", "property": "refractive index and optical absorption", "method": {"name": "r²SCAN+rVV10 by independent particles, moved to HSE06's gap, without excitons, local fields, phonons or spin–orbit coupling", "program": "dft", "known_error": "In our tests on 54 crystals with direct gaps over 1.2 eV, it missed the refractive index measured below the gap by 3% on average, while Abbe numbers were about a quarter too high, and absorption near the edge was often only half the measured."}, "notes": ["The onsets rest on HSE06's gap, which is too narrow in such halides, and leave out excitons, which lower a real edge and so take back part of that error. In our tests on five, that gap lay from 1.5 eV under the measured edge of absorption to 0.3 above it.", "The remaining notes are on the crystal's structure and ground state.", "The gap of a halide in r²SCAN+rVV10 is typically 25 to 35% too narrow, by our tests."], "caution": "Some of these results are doubtful; see the notes after them.", "values": {"refractive_index_at_long_wavelengths": 1.65, "electronic_permittivity": 2.73, "refractive_index_at_589_nm": 1.68, "birefringence_at_long_wavelengths": 0.006, "birefringence_at_589_nm": 0.007, "abbe_number": 37, "onset_of_direct_absorption_at_1_per_μm_eV": 5.43, "onset_above_band_gap_eV": 0.02, "onset_of_direct_absorption_at_10_per_μm_eV": 6.2, "direct_absorption_at_589_nm_per_μm": 0, "efficiency_of_an_ideal_solar_cell_0.5_μm_thick_by_direct_absorption_percent": 0.0}, "structure": {"cell": {"a": 19.609, "b": 4.424, "c": 9.034, "beta": 104.75}, "sites": [["Rb", "4i", 0.3331, 0, 0.6666], ["K", "2a", 0, 0, 0], ["Na", "2c", 0, 0, 0.5], ["Na", "4i", 0.3336, 0, 0.1645], ["Br", "4i", 0.1572, 0, 0.606], ["Br", "4i", 0.1724, 0, 0.0604], ["Br", "4i", 0.4919, 0, 0.2617]], "relaxed_in": "r²SCAN+rVV10", "starting_structure": "a calculated one from the Alexandria database"}, "ground_state": {"method": "r²SCAN+rVV10", "program": "dft", "energy_above_hull_meV_per_atom": 26, "magnetic_order": "none"}, "notes_on_the_results": {"notes": ["Every transition is moved up by 0.60 eV, which makes the least direct gap 5.41 eV, as in HSE06. That is also its band gap.", "The transition across r²SCAN+rVV10's least direct gap, at Γ, is allowed: its Kane energy 2|p|²/m is 8.33 eV, as a mean over polarisations. That is summed over the 3 transitions within about 0.03 eV of the lowest.", "The polarisations' onsets lie close together: their spread, from where one reaches 1 per μm to where all do, is 0.03 eV.", "Up to 12 eV, the mean ε₂, smoothed by 0.1 eV, has peaks of 4.5 at 8.0 eV and 4.6 at 10.9 eV.", "Spin–orbit coupling, which is left out, narrows the least direct gap by 0.17 eV, and may move the onsets by as much."]}, "run_times": {"this_property": ["HSE06 single point with band energies (12 atoms, 15 k-points, bands at 5 k-points): 15 s on 16 vCPUs (Intel Xeon).", "r²SCAN+rVV10 single point with independent-particle optics (12 atoms, 60 k-points, 114 bands, k·p interpolation between the k-points): 74 s on 4 vCPUs (Intel Xeon).", "r²SCAN+rVV10 single point with independent-particle optics (12 atoms, 60 k-points, 1 k-point for the optics, 36 empty bands): 41 s on 4 vCPUs (Intel Xeon).", "Together these used 12 vCPU-minutes."]}}